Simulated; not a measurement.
{"formula": "CaB3O3(OH)5·4H2O", "space_group": "P2_1/c", "property": "relaxed structure and ground state", "method": {"name": "r²SCANh", "program": "dft", "in_general": "The crystal is relaxed with density functional theory in a plane-wave PAW code, using r²SCANh, a hybrid of r²SCAN with a tenth of exact exchange, with spin. DFT starts from a learned potential's guess (PET-MAD or PET-OMat) where that lies near the starting structure, and from the starting structure too where the guess goes far. A few collinear magnetic orders are tried wherever a moment survives, and the relaxation keeps the starting symmetry unless such an order lowers it. All this is at 0 K, for perfectly ordered crystals, without zero-point energy, spin–orbit coupling, a Hubbard U or long-range dispersion forces. Here r²SCAN relaxes each crystal first and searches its magnetic orders. r²SCANh then relaxes it again on a coarser k-mesh, and its energy is corrected to the usual mesh by the change that r²SCAN shows between the two. That leaves an error of about 2 meV per atom in an insulator, and up to 20 in a metal. Where both functionals give a crystal no moments and a gap of over 0.15 eV, and r²SCAN shows that the coarser mesh displaces its structure, that is corrected in the same way."}, "structure": {"cell": {"a": 8.314, "b": 12.028, "c": 10.556, "beta": 114.05}, "sites": [["Ca", "4e", 0.1543, 0.1321, 0.0325], ["H", "4e", 0.0185, 0.7053, 0.7844], ["H", "4e", 0.1893, 0.7398, 0.0169], ["H", "4e", 0.2244, -0.0287, 0.4495], ["H", "4e", 0.1715, 0.1191, 0.5885], ["H", "4e", 0.2984, 0.0909, 0.3219], ["H", "4e", 0.3321, 0.5978, 0.64], ["H", "4e", 0.3349, 0.6105, 0.83], ["H", "4e", 0.3552, 0.163, 0.6022], ["H", "4e", 0.3928, 0.0964, 0.8947], ["H", "4e", 0.3523, 0.7357, 0.8069], ["H", "4e", 0.3521, 0.2166, 0.3344], ["H", "4e", 0.4282, 0.6192, 0.1688], ["H", "4e", 0.4879, 0.6474, 0.4692], ["B", "4e", 0.0175, 0.5364, 0.758], ["B", "4e", 0.1772, 0.6025, 0.4302], ["B", "4e", 0.2222, 0.5693, 0.2125], ["O", "4e", -0.0124, 0.6517, 0.7099], ["O", "4e", 0.0252, 0.5308, 0.3659], ["O", "4e", 0.0937, 0.008, 0.6677], ["O", "4e", 0.1064, 0.7091, 0.453], ["O", "4e", 0.2037, 0.5187, 0.8531], ["O", "4e", 0.229, 0.1771, 0.5579], ["O", "4e", 0.2728, 0.6209, 0.3382], ["O", "4e", 0.3052, 0.594, 0.1261], ["O", "4e", 0.2979, 0.5503, 0.5588], ["O", "4e", 0.3499, 0.1492, 0.2828], ["O", "4e", 0.3965, 0.1574, 0.9547], ["O", "4e", 0.4075, 0.665, 0.8058]], "relaxed_in": "r²SCANh", "starting_structure": "one from the Crystallography Open Database (Clark, Acta Crystallographica, 1959, doi:10.1107/S0365110X59000457), to which we added H by geometry", "before_relaxation": {"space_group": "P2_1/c", "cell": {"a": 8.405, "b": 12.06, "c": 10.63, "beta": 114}, "sites": [["Ca", "4e", 0.16, 0.129, 0.022], ["H", "4e", 0.0565, 0.7186, 0.7778], ["H", "4e", 0.154, 0.7328, 0.0218], ["H", "4e", 0.2016, 0.0012, 0.4505], ["H", "4e", 0.2063, 0.1214, 0.6147], ["H", "4e", 0.2621, 0.113, 0.2819], ["H", "4e", 0.3215, 0.5918, 0.6401], ["H", "4e", 0.3351, 0.6268, 0.8426], ["H", "4e", 0.3404, 0.1774, 0.5594], ["H", "4e", 0.3449, 0.0835, 0.882], ["H", "4e", 0.3817, 0.7485, 0.8033], ["H", "4e", 0.3879, 0.2204, 0.3163], ["H", "4e", 0.4121, 0.5927, 0.134], ["H", "4e", 0.4874, 0.6446, 0.5036], ["B", "4e", 0.024, 0.533, 0.768], ["B", "4e", 0.165, 0.608, 0.427], ["B", "4e", 0.211, 0.578, 0.206], ["O", "4e", 0.01, 0.652, 0.72], ["O", "4e", 0.018, 0.532, 0.361], ["O", "4e", 0.081, 0.01, 0.664], ["O", "4e", 0.088, 0.708, 0.457], ["O", "4e", 0.213, 0.514, 0.863], ["O", "4e", 0.216, 0.166, 0.54], ["O", "4e", 0.248, 0.631, 0.326], ["O", "4e", 0.29, 0.601, 0.123], ["O", "4e", 0.296, 0.56, 0.548], ["O", "4e", 0.356, 0.15, 0.264], ["O", "4e", 0.385, 0.149, 0.943], ["O", "4e", 0.414, 0.669, 0.812]]}}, "values": {"volume_Å3_per_atom": 8.31, "density_g_per_cm3": 1.91, "formation_energy_eV_per_atom": -1.651, "band_gap_eV": 6.58, "least_direct_gap_eV": 6.58, "magnetic_order": "none"}, "notes_on_the_results": {"notes": ["Relaxed CaB₃O₃(OH)₅·4H₂O: space group P2_1/c, 116 atoms in the primitive cell, 8.31 Å³ per atom, 1.91 g/cm³", "Neighbours: Ca has 8 O at 2.35 to 2.56 Å. H1, H3, H4, H6, H8, H10, H11 and H13 have 1 O at 0.97 to 0.98 Å, and face 1 O at 1.79 to 1.92 Å (O–H···O 159 to 176°). H2 has 1 O at 0.96 Å, and faces 1 O at 2.10 Å (O–H···O 162°). H5, H7 and H12 have 1 O at 0.98 to 0.99 Å, and face 1 O at 1.64 to 1.74 Å (O–H···O 167 to 174°). H9 has 1 O at 0.96 Å, and faces 1 O at 2.77 Å (O–H···O 141°, beyond van der Waals contact). B1 and B2 have 4 O at 1.45 to 1.50 Å. B3 has 3 O (1 at 1.35, 1 at 1.37 and 1 at 1.38 Å). O1, O4 and O9 have 1 H at 0.96 to 0.97 Å, 1 B at 1.46 to 1.47 Å and 1 Ca at 2.35 to 2.46 Å. O2 has 2 B at 1.45 Å (127° apart) and 2 Ca at 2.48 and 2.56 Å. O3 and O7 have 2 B at 1.35 to 1.50 Å (122 to 124° apart). O5 and O8 have 1 H at 0.97 to 0.98 Å and 1 B at 1.38 to 1.48 Å. O6, O10 and O11 have 2 H at 0.96 to 0.99 Å (102 to 107° apart) and 1 Ca at 2.36 to 2.48 Å. O12 has 2 H at 0.97 and 0.99 Å (104° apart). The shortest Ca–Ca distance is 3.96 Å.", "The strongest bonds, judged by their lengths, form separate Ca₂H₂₂B₆O₂₂ and H₂O groups, and the shortest contact between those is H–O at 1.64 Å. Between atoms other than H it is O–O at 2.63 Å.", "DFT ends in this structure from the starting structure.", "Formation energy: −1.651 eV per atom, from fcc Ca (space group Fm-3m), H₂ molecules, α-rhombohedral B (space group R-3m) and O₂ molecules.", "Magnetism: no moments.", "r²SCAN had relaxed the crystal to 8.32 Å³ per atom.", "Band gap (r²SCANh): 6.58 eV, direct, at Γ. The valence bands are as high at a point near k = (0.19, 0, −0.23), to within 0.01 eV. On this structure r²SCAN's gap is 5.66 eV, and direct. Here k is in the reciprocal axes of the conventional cell."]}, "run_times": {"this_calculation": ["The learned potential PET-MAD, first guess at the structure, which DFT may not use (116 atoms): 77 s on 4 vCPUs (AMD EPYC).", "r²SCAN single point, 6 runs (116 atoms): from 7 s (4 k-points) to 44 s (48 k-points) on 16 vCPUs, summing to 3.0 min.", "r²SCAN relaxation, 5 runs (116 atoms): from 26 s to 51 s (both of those: 48 k-points, 2 steps) on 16 vCPUs, summing to 3.2 min.", "r²SCANh relaxation, 2 runs (116 atoms, 4 k-points): 90 s (7 steps) and 1.9 min (6 steps) on 32 vCPUs (Intel Xeon).", "r²SCAN single point with band energies, 2 runs (116 atoms, 12 k-points): 38 s (bands at 20 k-points) and 52 s (bands at 55 k-points) on 16 vCPUs.", "r²SCANh single point with band energies (116 atoms, 6 k-points, bands at 2 k-points): 1.8 min on 32 vCPUs (Intel Xeon).", "Together these used 4.9 vCPU-hours."]}}